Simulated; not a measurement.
{"formula": "Sr4GeTeI2", "space_group": "P2/m", "property": "refractive index and optical absorption", "method": {"name": "r²SCAN+rVV10 by independent particles, moved to HSE06's gap, without excitons, local fields, phonons or spin–orbit coupling", "program": "dft", "known_error": "In our tests on 54 crystals with direct gaps over 1.2 eV, it missed the refractive index measured below the gap by 3% on average, while Abbe numbers were about a quarter too high, and absorption near the edge was often only half the measured."}, "caution": "Some of these results are doubtful; see the notes after them.", "structure": {"cell": {"a": 8.245, "b": 4.714, "c": 8.273, "beta": 109.26}, "sites": [["Sr", "2m", 0.2387, 0, 0.7904], ["Sr", "2n", 0.2166, 0.5, 0.2056], ["Ge", "1a", 0, 0, 0], ["Te", "1e", 0.5, 0.5, 0], ["I", "1f", 0, 0.5, 0.5], ["I", "1g", 0.5, 0, 0.5]], "relaxed_in": "r²SCAN+rVV10", "starting_structure": "a calculated one from the Alexandria database"}, "values": {"refractive_index_at_long_wavelengths": 2.69, "electronic_permittivity": 7.23, "refractive_index_at_589_nm": 2.65, "refractive_index_at_589_nm_by_polarisation": {"at 17° from a": 2.66, "along b": 2.52, "at 36° from c": 2.81}, "birefringence_at_long_wavelengths": 0.19, "birefringence_at_589_nm": 0.287, "abbe_number": null, "onset_of_direct_absorption_at_1_per_μm_eV": 0.61, "onset_above_band_gap_eV": 0.05, "onset_of_direct_absorption_at_10_per_μm_eV": 1.75, "direct_absorption_at_589_nm_per_μm": 15, "efficiency_of_an_ideal_solar_cell_0.5_μm_thick_by_direct_absorption_percent": 15.7}, "ground_state": {"method": "r²SCAN+rVV10", "program": "dft", "energy_above_hull_meV_per_atom": 19, "magnetic_order": "none"}, "notes_on_the_results": {"notes": ["Every transition is moved up by 0.29 eV, which makes the least direct gap 0.56 eV, as in HSE06. That is also its band gap.", "The transition across r²SCAN+rVV10's least direct gap, at Γ, is weak: its Kane energy 2|p|²/m is 0.21 eV, as a mean over polarisations. The first transition at that point whose mean Kane energy is 1 eV or more lies 2.08 eV higher.", "Some polarisation reaches 1 per μm at 0.56 eV, and at 1.17 eV all of them do, a spread of 0.61 eV. The first polarisation lies along b and the last at 52° from c, 90° apart.", "Up to 8 eV, the mean ε₂, smoothed by 0.1 eV, has peaks of 4.7 at 2.8 eV and 5.8 at 6.9 eV.", "Light of 589 nm lies above the direct gap, so the index there is the real part of a complex one, which we haven't tested and which can change fast with the wavelength. The mean index doesn't rise from 656 nm to 486, where it is 2.85 and 2.61, so it has no Abbe number.", "Sunlight (AM1.5G) offers 64.3 mA/cm² above the band gap of 0.56 eV, of which a film 500 nm thick on a mirror, with no reflection at its front, absorbs 58.1. With only the radiative loss of a perfect absorber with that gap, a film's efficiency would be 15.7%. That is as uncertain as the absorption near the edge.", "The shift exceeds the gap that it corrects, so the strength of the absorption near the edge is uncertain. If p, d or f levels of Te and I form a band edge, spin–orbit coupling mixes them, which can brighten a weak or forbidden transition, though not one that parity forbids, and can shrink the spread between polarisations.", "The onsets share the error of HSE06's gap. In our tests on 27 semiconductors to which it gave under 1 eV, HSE06 missed the measured gap by 0.2 eV on average.", "The remaining notes are on the crystal's structure and ground state.", "In r²SCAN+rVV10, a gap as narrow as this crystal's is often half the real one, or less."]}, "run_times": {"this_property": ["HSE06 single point with band energies, 2 runs (8 atoms, 54 k-points): 31 s (bands at 5 k-points) and 34 s (bands at 6 k-points) on 16 vCPUs (Intel Xeon).", "r²SCAN+rVV10 single point with independent-particle optics (8 atoms, 120 k-points, 60-point k-mesh for the optics, 124 bands, k·p interpolation between the k-points): 2.8 min on 4 vCPUs (Intel Xeon).", "r²SCAN+rVV10 single point with independent-particle optics (8 atoms, 120 k-points, 1 k-point for the optics, 32 empty bands): 94 s on 4 vCPUs (Intel Xeon).", "Together these used 35 vCPU-minutes."]}}